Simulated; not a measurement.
{"formula": "ZrTiV4", "space_group": "I-4m2", "property": "Bader charges", "method": {"name": "r²SCAN, with Bader's analysis of the density", "program": "our DFT code", "known_error": "In our tests on over 100 crystals, our DFT code's and VASP's mean charges of an element differed by 0.01 e in the median, and by about 0.3 e at most, in perchlorates, where our DFT code's match a calculation with all the electrons."}, "notes": ["A Bader charge is not an oxidation state: in a salt it's usually smaller, and in an alloy it also counts how the atoms share the space.", "Our own script averages the atoms' charges, and gives any maximum of the density on a bond between two like atoms of a non-metal or metalloid to those atoms.", "Electrons between the atoms, as in an electride, count as an atom's unless the density has a maximum there.", "The remaining notes are on the crystal's structure and ground state.", "r²SCAN can give a metal moments that are too large, or that the real one lacks, and can choose the wrong order."], "caution": "The crystal's structure or ground state is in some doubt; see the notes after the results.", "structure": {"cell": {"a": 5.224, "c": 7.024}, "sites": [["Zr", "2a", 0, 0, 0], ["Ti", "2c", 0, 0.5, 0.25], ["V", "8i", 0.263, 0, 0.3879]], "relaxed_in": "r²SCAN", "starting_structure": "a calculated one from the Alexandria database"}, "values": {"mean_charges_e": {"Zr": 1.04, "Ti": 1.06, "V": -0.52}, "mean_basin_volumes_Å3": {"Zr": 16.2, "Ti": 12.5, "V": 16.8}}, "ground_state": {"method": "r²SCAN", "program": "our DFT code", "energy_above_hull_meV_per_atom": 97, "magnetic_order": "antiferromagnetic", "kind_of_order_is_decided_in_this_method": false}, "notes_on_the_results": {"notes": ["The remaining notes are on the crystal's structure and ground state.", "The crystal's relaxation began in space group F-43m with 6 atoms in the primitive cell, and didn't keep that symmetry.", "The magnetic order is undecided, since the lowest states are too close to rank with confidence.", "Against the structure on which the magnetic orders were first compared, the lowest one's relaxation strains the crystal by up to 2.9% and shifts atoms by up to 0.11 Å."]}, "run_times": {"this_property": ["Our DFT code, r²SCAN single point with Bader charges (6 atoms, 10×10×10 k-mesh, spin-polarised): 48 s on 16 vCPUs (AMD EPYC)."]}}